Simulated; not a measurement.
{"formula": "CaMg", "space_group": "Pm-3m", "property": "plasma frequency and Fermi velocity", "method": {"name": "r²SCAN", "program": "The DFT code and BoltzTraP2 26.3.1", "known_error": "In our tests on 28 metals, its plasma frequencies missed the measured ones by 13% in the median and were mostly too high, most of all in the magnets Fe and FeSn, at 1.7 and 2.6 times the measured."}, "notes": ["BoltzTraP2 interpolated the bands from 728 irreducible k-points. The sums over the Fermi surface are at 300 K, without spin–orbit coupling. The plasma frequency is Drude's, unscreened. All electrons are taken to have one mean free path λ, which isn't calculated. Correlations that make electrons heavier are left out."], "structure": {"cell": {"a": 3.972}, "sites": [["Ca", "1a", 0, 0, 0], ["Mg", "1b", 0.5, 0.5, 0.5]], "relaxed_in": "r²SCAN", "starting_structure": "a calculated one from the Materials Project"}, "values": {"plasma_frequency_eV": 6.09, "rms_fermi_velocity_1e5_m_per_s": 7.6, "resistivity_times_mean_free_path_1e-16_ohm_m2": 10.7}, "ground_state": {"method": "r²SCAN", "program": "dft", "energy_above_hull_meV_per_atom": 18, "magnetic_order": "none"}, "notes_on_the_results": {"notes": ["On their own k-mesh, these sums have 0.77 states per eV and atom at the Fermi level."]}, "run_times": {"this_property": ["r²SCAN single point with band energies, 7 runs (2 atoms, 686 k-points): from 4 s (bands at 60 k-points) to 7 s (bands at 728 k-points) on 4 vCPUs (AMD EPYC), summing to 43 s.", "BoltzTraP2, band interpolation and Boltzmann transport, 4 runs (2 atoms): from 9 s (4 bands, 60 irreducible k-points) to 15 s (4 bands, 728 irreducible k-points) on 4 vCPUs (AMD EPYC), summing to 44 s.", "Together these used 5.8 vCPU-minutes."]}}